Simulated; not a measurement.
{"formula": "Pb(OH)I", "space_group": "Pnma", "property": "band gap under pressure", "method": {"name": "r²SCAN, from cells of slightly less and more volume with the shape and atoms relaxed, at 0 K", "program": "dft", "known_error": "In our tests of r²SCAN on nine mostly stiff crystals without moments, the gap's dE/d ln V was on average 1.0 eV from the measured one and its dE/dP 7 meV per GPa, though a soft crystal's error per GPa can be many times that."}, "notes": ["The slopes leave out spin–orbit coupling, which can change them.", "The remaining notes are on the crystal's structure and ground state.", "The gap in r²SCAN is typically 20 to 30% too narrow, by our tests.", "With spin–orbit coupling a gap in r²SCAN is usually too narrow, so it needn't be nearer the real one than the gap without."], "values": {"gap_slope_with_pressure_meV_per_GPa": 49.4, "gap_slope_with_log_volume_eV": -1.21, "least_direct_gap_slope_with_log_volume_eV": -1.48, "hydrostatic_bulk_modulus_GPa": 24.5}, "structure": {"cell": {"a": 7.915, "b": 4.233, "c": 10.557}, "sites": [["Pb", "4c", 0.1803, 0.25, 0.0794], ["O", "4c", 0.3858, 0.25, 0.4656], ["H", "4c", 0.3146, 0.25, 0.3911], ["I", "4c", 0.4483, 0.25, 0.8189]], "relaxed_in": "r²SCAN", "starting_structure": "a measured one from the Crystallography Open Database"}, "ground_state": {"method": "r²SCAN", "program": "dft", "energy_above_hull_meV_per_atom": 0, "band_gap_eV": 3.24, "band_gap_with_spin_orbit_eV": 2.63, "magnetic_order": "none"}, "notes_on_the_results": {"notes": ["With 2% less and more volume (steps of 0.02 in ln V), and the shape and atoms relaxed, the pressure changes by +0.53 and −0.45 GPa, which is a bulk modulus of 24.5 GPa. Each 1% of volume changes a by 0.42%, b by 0.22% and c by 0.36%.", "The r²SCAN gap changes by +28 meV when squeezed and by −21 meV when stretched, so dE/d ln V is −1.21 eV and dE/dP is 49.4 meV per GPa.", "The least direct gap changes by +33 meV when squeezed and by −26 meV when stretched, so its dE/d ln V is −1.48 eV and its dE/dP is 60.2 meV per GPa."]}, "run_times": {"this_property": ["r²SCAN relaxation in a fixed cell, 8 runs (16 atoms, 120 k-points): from 11 s (1 step) to 25 s (6 steps) on 16 vCPUs (AMD EPYC), summing to 2.4 min.", "r²SCAN single point with band energies, 3 runs (16 atoms, 36 k-points, bands at 42 k-points): 7 to 9 s each on 16 vCPUs (AMD EPYC), summing to 24 s.", "Together these used 44 vCPU-minutes."]}}